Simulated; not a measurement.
{"formula": "Hf4IrCu3", "space_group": "Pmmm", "property": "Bader charges", "method": {"name": "r²SCAN, with Bader's analysis of the density", "program": "our DFT code", "known_error": "In our tests on over 100 crystals, our DFT code's and VASP's mean charges of an element differed by 0.01 e in the median, and by about 0.3 e at most, in perchlorates, where our DFT code's match a calculation with all the electrons."}, "notes": ["Sites are numbered by element in the order of the structure's list, and are given only where an element's atoms differ by 0.05 e or more.", "A Bader charge is not an oxidation state: in a salt it's usually smaller, and in an alloy it also counts how the atoms share the space.", "Our own script averages the atoms' charges, and gives any maximum of the density on a bond between two like atoms of a non-metal or metalloid to those atoms.", "Electrons between the atoms, as in an electride, count as an atom's unless the density has a maximum there.", "The values leave out spin–orbit coupling."], "caution": "The crystal's structure or ground state is in some doubt; see the notes after the results.", "structure": {"cell": {"a": 3.262, "b": 4.553, "c": 9.099}, "sites": [["Hf", "1a", 0, 0, 0], ["Hf", "1c", 0, 0, 0.5], ["Hf", "2r", 0, 0.5, 0.2496], ["Ir", "1f", 0.5, 0.5, 0], ["Cu", "1h", 0.5, 0.5, 0.5], ["Cu", "2s", 0.5, 0, 0.2565]], "relaxed_in": "r²SCAN", "starting_structure": "a calculated one from the Alexandria database"}, "values": {"mean_charges_e": {"Hf": 1.44, "Ir": -2.2, "Cu": -1.18}, "charges_of_unlike_sites_e": {"Hf1": 1.54, "Hf2": 1.33, "Hf3": 1.44, "Cu1": -1.27, "Cu2": -1.13}, "mean_basin_volumes_Å3": {"Hf": 14.5, "Ir": 24.4, "Cu": 17.6}}, "ground_state": {"method": "r²SCAN", "program": "our DFT code", "energy_above_hull_meV_per_atom": 69, "magnetic_order": "antiferromagnetic", "kind_of_order_is_decided_in_this_method": false}, "notes_on_the_results": {"notes": ["The remaining notes are on the crystal's structure and ground state.", "The magnetic order is undecided, since the lowest states are too close to rank with confidence. DFT often gives a metal weak moments that the real one lacks, so this one's may not be real."]}, "run_times": {"this_property": ["Our DFT code, r²SCAN single point with Bader charges (16 atoms, 308 k-points, spin-polarised): 2.8 min on 16 vCPUs (AMD EPYC)."]}}